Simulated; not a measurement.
{"formula": "CsKNaH3", "space_group": "P2_1/m", "property": "band gap", "method": {"name": "HSE06, without phonons or spin–orbit coupling, but for the values that name the coupling", "program": "dft", "known_error": "In our tests on 150 semiconductors to which it gave 1 to 4 eV, HSE06 missed the measured gap by 0.3 eV on average, and was up to about 1 eV too narrow in ionic ones."}, "notes": ["Coordinates of k are in the reciprocal axes of the conventional cell."], "values": {"band_gap_eV": 3.81, "gap_type": "indirect", "valence_top_at": "zone-boundary point k = (0.5, 0, −0.5)", "conduction_bottom_at": "zone-boundary point k = (0, 0, 0.5)", "least_direct_gap_eV": 4.01, "least_direct_gap_at": "zone-boundary point k = (0, 0, 0.5)", "band_gap_with_spin_orbit_eV": 3.81}, "structure": {"cell": {"a": 6.867, "b": 4.118, "c": 9.638, "beta": 101.63}, "sites": [["Cs", "2e", 0.1569, 0.25, 0.1811], ["K", "2e", 0.7372, 0.25, 0.4431], ["Na", "2e", 0.3773, 0.25, 0.8573], ["H", "2e", 0.0691, 0.25, 0.6725], ["H", "2e", 0.5373, 0.25, 0.6694], ["H", "2e", 0.6885, 0.25, 0.0464]], "relaxed_in": "r²SCAN", "starting_structure": "a calculated one from the Alexandria database"}, "ground_state": {"method": "r²SCAN", "program": "dft", "energy_above_hull_meV_per_atom": 21, "band_gap_eV": 3.31, "magnetic_order": "none"}, "notes_on_the_results": {"notes": ["Spin–orbit coupling doesn't change the gap in r²SCAN on this structure, and so is taken not to change HSE06's."]}, "run_times": {"this_property": ["HSE06 single point with band energies (12 atoms, 30 k-points, bands at 7 k-points): 15 s on 16 vCPUs (Intel Xeon).", "r²SCAN+SOC single point with band energies (12 atoms, 36 k-points, with a search for the band edges over many further k-points): 9 s on 16 vCPUs (Intel Xeon).", "Together these used 6.4 vCPU-minutes.", "Of these, the runs added for a study of the band edges with spin–orbit coupling (methods run: r²SCAN+SOC) used 2.4 vCPU-minutes.", "A calculation may also rest on runs that weren't added for it."]}}